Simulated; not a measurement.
{"formula": "Ca3Te2", "space_group": "R-3m", "property": "Bader charges", "method": {"name": "r²SCAN+rVV10, with Bader's analysis of the density", "program": "our DFT code", "known_error": "In our tests on over 100 crystals, our DFT code's and VASP's mean charges of an element differed by 0.01 e in the median, and by about 0.3 e at most, in perchlorates, where our DFT code's match a calculation with all the electrons."}, "notes": ["Sites are numbered by element in the order of the structure's list, and are given only where an element's atoms differ by 0.05 e or more.", "A Bader charge is not an oxidation state: in a salt it's usually smaller, and in an alloy it also counts how the atoms share the space.", "Our own script averages the atoms' charges, and gives any maximum of the density on a bond between two like atoms of a non-metal or metalloid to those atoms.", "Electrons between the atoms, as in an electride, count as an atom's unless the density has a maximum there.", "The values leave out spin–orbit coupling."], "structure": {"cell": {"a": 4.385, "c": 32.318}, "sites": [["Ca", "3a", 0, 0, 0], ["Ca", "6c", 0, 0, 0.2171], ["Te", "6c", 0, 0, 0.3913]], "relaxed_in": "r²SCAN+rVV10", "starting_structure": "a calculated one from the Alexandria database"}, "values": {"mean_charges_e": {"Ca": 1.03, "Te": -1.55}, "charges_of_unlike_sites_e": {"Ca1": 1.46, "Ca2": 0.82}, "mean_basin_volumes_Å3": {"Ca": 26.3, "Te": 50.2}}, "ground_state": {"method": "r²SCAN+rVV10", "program": "our DFT code", "energy_above_hull_meV_per_atom": 101, "magnetic_order": "none"}, "run_times": {"this_property": ["Our DFT code, r²SCAN+rVV10 single point with Bader charges (5 atoms, 578 k-points): 32 s on 4 vCPUs (Intel Xeon)."]}}